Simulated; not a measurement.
{"formula": "La3YS6", "space_group": "R-3", "property": "refractive index and optical absorption", "method": {"name": "r²SCAN+rVV10 by independent particles, moved to HSE06's gap, without excitons, local fields, phonons or spin–orbit coupling", "program": "dft", "known_error": "In our tests on 54 crystals with direct gaps over 1.2 eV, it missed the refractive index measured below the gap by 3% on average, while Abbe numbers were about a quarter too high, and absorption near the edge was often only half the measured."}, "notes": ["r²SCAN+rVV10 misplaces the f levels of La, so the transitions from or to them are unreliable.", "The onsets share the error of HSE06's gap. In our tests on 150 semiconductors to which it gave 1 to 4 eV, HSE06 missed the measured gap by 0.3 eV on average, and was up to about 1 eV too narrow in ionic ones.", "The remaining notes are on the crystal's structure and ground state.", "The gap in r²SCAN+rVV10 is typically 20 to 30% too narrow, by our tests."], "structure": {"cell": {"a": 11.959, "c": 13.935}, "sites": [["La", "18f", 0.0475, 0.2698, 0.2012], ["Y", "3a", 0, 0, 0], ["Y", "3b", 0, 0, 0.5], ["S", "18f", 0.0242, 0.2083, 0.4003], ["S", "18f", 0.0308, 0.1909, 0.8807]], "relaxed_in": "r²SCAN+rVV10", "starting_structure": "a calculated one from the Alexandria database"}, "values": {"refractive_index_at_long_wavelengths": 2.3, "electronic_permittivity": 5.29, "refractive_index_at_589_nm": 2.42, "refractive_index_at_589_nm_by_polarisation": {"across c": 2.43, "along c": 2.39}, "birefringence_at_long_wavelengths": 0.038, "birefringence_at_589_nm": 0.042, "abbe_number": 15, "onset_of_direct_absorption_at_1_per_μm_eV": 3.76, "onset_above_band_gap_eV": 0.04, "onset_of_direct_absorption_at_10_per_μm_eV": 3.93, "direct_absorption_at_589_nm_per_μm": 0, "efficiency_of_an_ideal_solar_cell_0.5_μm_thick_by_direct_absorption_percent": 0.4}, "ground_state": {"method": "r²SCAN+rVV10", "program": "dft", "energy_above_hull_meV_per_atom": 64, "magnetic_order": "none"}, "notes_on_the_results": {"notes": ["Every transition is moved up by 0.64 eV, which makes the least direct gap 3.72 eV, as in HSE06. That is also its band gap.", "The transition across r²SCAN+rVV10's least direct gap, at Γ, is weak: its Kane energy 2|p|²/m is 0.37 eV, as a mean over polarisations (0.54 across c and 0.02 along c). Several states lie at each end, and the Kane energy is summed over those at one end. The first transition at that point whose mean Kane energy is 1 eV or more lies 0.37 eV higher.", "Some polarisation reaches 1 per μm at 3.74 eV, and at 3.83 eV all of them do, a spread of 0.09 eV. By axis, it is first reached at 3.74 eV across c and 3.83 eV along c.", "Up to 11 eV, the mean ε₂, smoothed, has peaks of 8.1 at 4.9 eV and 7.2 at 7.5 eV."]}, "run_times": {"this_property": ["HSE06 single point with band energies (20 atoms, 3×3×3 k-mesh, bands at 3 k-points): 38 s on 16 vCPUs (AMD EPYC).", "r²SCAN+rVV10 single point with independent-particle optics, 2 runs (20 atoms, 32 k-points): 86 s (1 k-point for the optics, 125 empty bands) and 31 min (184 empty bands) on 4 vCPUs (AMD EPYC).", "Together these used 2.3 vCPU-hours."]}}